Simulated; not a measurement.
{"formula": "C14H9Cl2N", "space_group": "P-1", "property": "effective masses", "method": {"name": "r²SCAN+rVV10 without spin–orbit coupling or phonons, as the bare bands' conductivity masses, averaged over each edge's carriers at 300 K", "program": "The DFT code and BoltzTraP2 26.3.1"}, "notes": ["A carrier's mass is the harmonic mean over directions.", "The distance to the next band is the least at one k-point, among the states within 0.1 eV of the edge.", "A density-of-states mass gives the effective density of states at 300 K, and can lie under the conductivity mass where a band isn't parabolic.", "Coordinates of k are in the reciprocal axes of the conventional cell.", "The remaining notes are on the crystal's structure and ground state.", "In a crystal of molecules, the gap in r²SCAN+rVV10 was typically 35 to 45% narrower than by G₀W₀ in our tests."], "values": {"electron_mass_mₑ": 12, "electron_masses_by_direction_mₑ": {"at 16° from [10−1]": 6.4, "at 14° from the normal to the ac plane": 19, "at 15° from [101]": 21}, "electron_density_of_states_mass_mₑ": 8.8, "effective_density_of_conduction_states_at_300_K_per_cm3": 6.6e+20, "conduction_bottom_at": "near k = (−0.44, 0.22, 0.17)", "distance_to_the_next_conduction_band_eV": 0.09, "hole_mass_mₑ": 3.3, "hole_masses_by_direction_mₑ": {"at 11° from a": 2.5, "at 21° from b": 3.5, "at 20° from the normal to the ab plane": 4.6}, "hole_density_of_states_mass_mₑ": 3.0, "effective_density_of_valence_states_at_300_K_per_cm3": 1.3e+20, "valence_top_at": "Γ", "distance_to_the_next_valence_band_eV": 0.17}, "structure": {"cell": {"a": 6.801, "b": 8.074, "c": 10.525, "alpha": 78.08, "beta": 76.53, "gamma": 85.67}, "sites": [["C", "2i", 0.0116, 0.1778, 0.3211], ["C", "2i", 0.0451, 0.2487, 0.5317], ["C", "2i", 0.0784, 0.3113, 0.7271], ["C", "2i", 0.0947, 0.1065, 0.208], ["C", "2i", 0.1153, 0.61, 0.2465], ["C", "2i", 0.1308, 0.1775, 0.4156], ["C", "2i", 0.154, 0.6802, 0.4519], ["C", "2i", 0.1886, 0.7504, 0.6579], ["C", "2i", 0.1962, 0.5328, 0.128], ["C", "2i", 0.2297, 0.6087, 0.339], ["C", "2i", 0.2685, 0.682, 0.5488], ["C", "2i", 0.2888, 0.0383, 0.1888], ["C", "2i", 0.3284, 0.1082, 0.3934], ["C", "2i", 0.4065, 0.0394, 0.282], ["H", "2i", 0.003, 0.1066, 0.1363], ["H", "2i", 0.0794, 0.482, 0.0933], ["H", "2i", 0.2761, 0.7511, 0.7316], ["H", "2i", 0.312, 0.4357, 0.1453], ["H", "2i", 0.3503, 0.9822, 0.1022], ["H", "2i", 0.3812, 0.5519, 0.3236], ["H", "2i", 0.4223, 0.6301, 0.5319], ["H", "2i", 0.4168, 0.1095, 0.4662], ["H", "2i", 0.442, 0.017, 0.7323], ["N", "2i", 0.1573, 0.2462, 0.6227], ["Cl", "2i", 0.2292, 0.2986, 0.8434], ["Cl", "2i", 0.3224, 0.6908, 0.9882]], "relaxed_in": "r²SCAN+rVV10", "starting_structure": "a measured one from the Crystallography Open Database"}, "ground_state": {"method": "r²SCAN+rVV10", "program": "dft", "energy_above_hull_meV_per_atom": 222, "magnetic_order": "none"}, "notes_on_the_results": {"notes": ["The remaining notes are on the crystal's structure and ground state.", "Its volume ends 6% smaller than in the measured structure from which it began. The calculation leaves out thermal and zero-point expansion."], "on_the_method": {"known_error": "We have no test on crystals of molecules or on bands as narrow as its electrons' and holes', whose masses depend strongly on the functional, and whose real carriers often hop as small polarons."}}, "run_times": {"this_property": ["r²SCAN+rVV10 single point with band energies, 6 runs (52 atoms, 24 k-points): from 8 s (bands at 20 k-points) to 64 s (bands at 320 k-points) on 16 vCPUs (AMD EPYC), summing to 2.8 min.", "BoltzTraP2, band interpolation and Boltzmann transport (52 atoms, 5 bands, 331 irreducible k-points): 4 s on 4 vCPUs (AMD EPYC).", "Together these used 45 vCPU-minutes."]}}